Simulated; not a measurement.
{"material": "amorphous SiO₂/largely crystalline HfO₂ with an oxide layer of 50% In and 50% Nb, at 10.9×10¹⁴ cations/cm²", "family": "thinner and thicker dipole layers between amorphous silica and largely crystalline hafnia", "design": {"dopant": "Nb", "codopant": "In", "share": 50, "cations": 12}, "added_cations_1e14_per_cm2": {"In": 5.44, "Nb": 5.44}, "method": "Learned potentials made this structure. NEP89 quenched the two films, and PET-MAD relaxed them, and then, with every mass set to 25 u, melted the middle of the stack at 5000 K, held it at 3200 K for 4.5 ps, cooled it to 1400 K in 9 ps and then to 100 K, and relaxed it. r²SCAN at 500 eV (PAW, Γ point, dipole correction) then relaxed it for up to 12 steps, towards 0.12 eV/Å. Atoms tagged 0 stayed where the potentials put them, and those tagged 2 moved as one body. The undoped stacks' and crystalline oxides' values were calculated beforehand in the DFT code, with the same PAW files. A threshold shift is the vacuum step of a blank, which is the same stack with a layer of HfO₂, less this stack's. The blank's layer has as many cations as this one. What HSE06 adds to the blank is taken from a blank with eight. No cell was tested for whether bonds still join the silica to the hafnia.", "check_against_measurements": "At this dose the method failed its check. With La, Al and Y, mean shifts from the blank were 0.37 V off, where predicting no shift gives 0.29, though the three came out in the measured order. From the stack with no layer, which wasn't the check's zero, they were 0.20 V off. The measured values were interpolated or scaled from other doses, and the other elements and quantities are unchecked at this one. No measured shift was compared for In. No measured shift was compared for Nb.", "limits": "There is no silicon channel, gate metal or fixed charge, and the layer was put at the interface by hand. The potentials have no explicit long-range electrostatics. PET-MAD's energies favour large dipoles more than r²SCAN's do, so it probably exaggerates differences between layers. The slab's free faces can set its gap. The melt's height is fixed by an assumed volume for each oxide, which the added thickness mostly repeats.", "note": "This is one small glass. Its step scatters from glass to glass by 0.6 to 1.2 V, depending on the layer, so only the mean of many is a prediction. A state's shares are as the DFT code divides it among the atoms, and another division would give other shares.", "zero_of_the_shifts": "The blank only adds HfO₂ to HfO₂, which should shift nothing, yet its vacuum step lies 0.41 ± 0.05 V from that of the stack with no layer, for an unknown cause. So the zero of these shifts is unsure by about that much, and those from the blank were mostly more negative than the measured ones. This layer's mean shift is negative from the blank and positive from the stack with no layer, so the calculation doesn't show which way it moves a threshold.", "threshold_shift_of_all_cells_V": {"mean": -0.185, "standard_error": 0.071, "cells": 127, "mean_from_the_stack_with_no_layer": 0.226}, "r2SCAN": {"vacuum_step_hafnia_less_silica_eV": -1.233, "slab_gap_eV": 3.02, "highest_filled_state_shares": {"O": 0.95, "Si": 0.0, "Hf": 0.05, "Nb": 0.0, "In": 0.0}, "lowest_empty_state_shares": {"O": 0.36, "Si": 0.01, "Hf": 0.01, "Nb": 0.55, "In": 0.06}, "threshold_shift_V": 0.533, "largest_force_left_eV_per_angstrom": 0.076, "dopants": {"In": {"effective_coordination_number": 4.9, "oxygen_bond_angstrom": 2.134, "share_of_its_oxygens_on_Si": 0.32, "share_of_its_oxygens_on_Hf": 0.32}, "Nb": {"effective_coordination_number": 4.74, "oxygen_bond_angstrom": 1.933, "share_of_its_oxygens_on_Si": 0.23, "share_of_its_oxygens_on_Hf": 0.38}}, "Si_O_Si_bridges": 40, "oxygens_on_one_Si": 16, "O_O_bonds": 0}, "structure_from_the_learned_potentials": {"cell_angstrom": [10.5, 10.5, 31.0], "elements": "O O O O O O Si Si O Si Si O Si Si O O O Si O O O O O Si O Si O O O O O O Si O O Si Si Si O Si O O O O Si O O O Si O O Si Si Si O Si O O O Si O Si O O O Si O O O Si O O O Hf O Hf O O Hf O O O O O Hf Hf O O O O O O Hf O Hf O O O O Hf O O O O O O Hf Hf Hf Hf O O Hf O O O Hf Hf O O O Hf O O O Hf Hf Hf O Hf O O O Hf Hf O O Hf O O O O O Hf Nb O In Nb O O O Nb In O O Nb O O O O Nb Nb O O O O O In O O O In In O O O O O In O", "tags": "010010110101110000001111100001100101110110010101000011100010001111111111211221122212122212112112111122211112121122222122212122222121121112112111111111111111111111111111111111111111", "positions_angstrom": [[6.141, 8.973, 7.415], [0.993, 5.646, 11.834], [9.391, 1.949, 9.175], [10.166, 5.298, 6.369], [5.054, 8.261, 20.022], [6.963, 2.756, 8.528], [8.379, 3.203, 9.271], [8.002, 1.032, 12.63], [1.742, 6.793, 5.597], [4.644, 8.678, 10.464], [8.683, 5.002, 6.975], [8.697, 0.567, 11.261], [0.154, 6.852, 11.211], [5.506, 10.141, 12.806], [5.403, 3.307, 6.57], [3.148, 7.397, 7.774], [1.824, 9.548, 8.098], [3.17, 6.574, 6.369], [3.683, 3.306, 8.548], [4.172, 9.455, 9.165], [0.847, 7.684, 9.971], [8.42, 3.496, 16.14], [0.21, 10.069, 13.811], [3.624, 3.493, 10.181], [5.439, 7.377, 10.025], [0.199, 6.823, 6.12], [8.494, 9.266, 6.691], [4.538, 7.1, 5.641], [6.724, 8.22, 5.12], [2.313, 3.071, 10.964], [4.486, 9.194, 13.589], [7.877, 6.436, 6.754], [0.592, 8.653, 8.685], [4.026, 5.053, 10.575], [10.077, 9.801, 9.169], [9.024, 0.424, 9.649], [0.547, 8.538, 13.723], [2.24, 9.544, 17.299], [7.638, 0.006, 8.93], [8.193, 5.218, 11.277], [4.636, 3.718, 13.022], [3.407, 5.007, 6.621], [8.854, 4.558, 8.549], [2.124, 8.092, 13.724], [5.357, 8.448, 6.058], [9.182, 6.337, 10.67], [4.016, 9.436, 6.4], [4.731, 1.105, 12.899], [8.147, 7.855, 5.909], [7.968, 3.675, 6.29], [6.979, 1.038, 6.582], [7.304, 10.127, 7.403], [7.424, 3.469, 17.367], [5.35, 5.786, 9.997], [6.932, 2.375, 12.574], [4.506, 4.257, 7.537], [0.11, 7.644, 7.521], [5.345, 5.358, 8.45], [2.016, 2.1, 13.868], [3.329, 9.028, 7.849], [9.567, 7.525, 5.142], [6.842, 2.643, 6.918], [8.49, 3.658, 10.821], [8.933, 1.759, 13.737], [5.61, 9.701, 11.267], [5.306, 2.504, 12.238], [3.453, 8.192, 11.456], [7.075, 10.331, 13.237], [6.656, 5.351, 10.813], [3.557, 7.958, 13.058], [10.353, 7.943, 12.39], [6.462, 4.778, 14.745], [10.352, 3.578, 25.878], [5.216, 6.918, 21.706], [10.021, 10.318, 21.942], [10.35, 10.268, 24.353], [5.101, 9.15, 24.065], [1.494, 5.744, 20.083], [3.511, 9.482, 20.323], [5.1, 6.428, 23.866], [5.101, 3.898, 24.056], [6.849, 3.578, 25.875], [3.458, 5.226, 18.53], [8.6, 9.153, 24.06], [6.846, 4.257, 20.291], [6.851, 5.016, 24.346], [10.353, 6.384, 25.818], [10.348, 1.134, 25.83], [7.153, 7.701, 21.312], [1.6, 9.148, 24.061], [9.407, 2.76, 21.353], [4.328, 6.587, 13.456], [1.6, 7.676, 25.45], [3.498, 10.452, 22.085], [3.421, 4.148, 20.53], [8.602, 3.903, 24.064], [8.318, 5.224, 12.87], [3.182, 5.371, 22.142], [8.664, 5.27, 20.163], [5.071, 1.267, 21.867], [5.108, 1.177, 23.869], [8.601, 6.43, 23.863], [3.348, 8.824, 25.88], [6.962, 5.201, 22.192], [0.67, 8.984, 17.374], [2.591, 10.254, 15.921], [8.171, 3.743, 14.136], [1.601, 2.429, 25.454], [8.692, 6.498, 21.792], [5.1, 7.677, 25.453], [1.723, 8.308, 19.995], [9.253, 8.369, 18.948], [10.353, 5.014, 24.347], [3.351, 6.381, 25.822], [1.605, 6.425, 23.864], [10.349, 8.825, 25.877], [3.351, 10.262, 24.352], [10.46, 9.394, 20.174], [6.85, 6.384, 25.821], [6.851, 8.826, 25.878], [8.602, 1.183, 23.869], [10.46, 4.065, 20.452], [1.603, 3.896, 24.06], [7.326, 7.929, 17.491], [3.352, 3.575, 25.877], [3.352, 5.014, 24.347], [8.6, 7.68, 25.448], [5.102, 2.43, 25.451], [3.353, 1.133, 25.821], [8.472, 1.067, 21.694], [1.597, 1.176, 23.872], [3.4, 7.874, 21.835], [4.9, 0.507, 19.989], [6.851, 10.268, 24.354], [6.408, 1.372, 19.0], [6.773, 0.082, 22.326], [6.732, 2.346, 21.031], [8.601, 2.43, 25.455], [8.588, 9.599, 15.993], [7.901, 0.167, 19.893], [6.855, 1.136, 25.829], [2.923, 2.766, 17.737], [4.936, 2.589, 10.695], [1.634, 6.856, 21.807], [6.618, 9.569, 16.097], [7.88, 2.913, 18.827], [1.555, 3.868, 12.711], [9.408, 8.16, 16.92], [6.092, 8.029, 15.284], [5.527, 0.341, 15.371], [5.206, 5.47, 20.391], [4.294, 4.957, 14.464], [0.306, 1.353, 14.709], [10.472, 5.275, 22.197], [4.118, 2.928, 21.806], [2.224, 6.613, 18.425], [2.597, 10.449, 18.616], [5.079, 3.226, 19.251], [10.279, 3.974, 14.229], [0.543, 1.524, 16.719], [1.109, 2.026, 18.383], [4.448, 3.747, 17.377], [10.264, 7.768, 21.576], [6.239, 10.183, 17.883], [4.228, 3.132, 15.549], [0.015, 3.505, 18.477], [6.133, 2.437, 17.133], [3.625, 1.209, 14.912], [0.022, 7.718, 15.053], [1.084, 6.061, 17.18], [4.503, 5.487, 16.297], [0.388, 5.659, 15.225], [6.755, 6.281, 16.228], [8.978, 6.394, 16.357], [0.231, 0.733, 19.431], [1.757, 3.045, 20.255], [6.642, 4.852, 17.803], [3.079, 8.117, 17.616], [7.045, 8.734, 19.425], [2.389, 4.994, 14.437]]}, "structure_after_r2SCAN": {"cell_angstrom": [10.5, 10.5, 31.0], "elements": "O O O O O O Si Si O Si Si O Si Si O O O Si O O O O O Si O Si O O O O O O Si O O Si Si Si O Si O O O O Si O O O Si O O Si Si Si O Si O O O Si O Si O O O Si O O O Si O O O Hf O Hf O O Hf O O O O O Hf Hf O O O O O O Hf O Hf O O O O Hf O O O O O O Hf Hf Hf Hf O O Hf O O O Hf Hf O O O Hf O O O Hf Hf Hf O Hf O O O Hf Hf O O Hf O O O O O Hf Nb O In Nb O O O Nb In O O Nb O O O O Nb Nb O O O O O In O O O In In O O O O O In O", "tags": "010010110101110000001111100001100101110110010101000011100010001111111111211221122212122212112112111122211112121122222122212122222121121112112111111111111111111111111111111111111111", "positions_angstrom": [[6.141, 8.973, 7.415], [1.033, 5.626, 11.817], [9.391, 1.949, 9.175], [10.166, 5.298, 6.369], [5.099, 8.268, 20.076], [6.963, 2.756, 8.528], [8.38, 3.204, 9.271], [8.045, 1.035, 12.637], [1.742, 6.793, 5.597], [4.66, 8.681, 10.464], [8.683, 5.002, 6.975], [8.729, 0.575, 11.262], [0.19, 6.842, 11.217], [5.548, 10.142, 12.802], [5.403, 3.307, 6.57], [3.148, 7.397, 7.774], [1.824, 9.548, 8.098], [3.17, 6.574, 6.369], [3.683, 3.306, 8.548], [4.172, 9.455, 9.165], [0.862, 7.69, 9.974], [8.452, 3.472, 16.171], [0.256, 10.065, 13.806], [3.648, 3.492, 10.188], [5.454, 7.381, 10.021], [0.199, 6.823, 6.12], [8.494, 9.266, 6.691], [4.538, 7.1, 5.641], [6.724, 8.22, 5.12], [2.349, 3.066, 10.993], [4.547, 9.184, 13.593], [7.877, 6.436, 6.754], [0.592, 8.653, 8.685], [4.053, 5.05, 10.583], [10.077, 9.801, 9.169], [9.029, 0.424, 9.647], [0.595, 8.528, 13.739], [2.275, 9.549, 17.344], [7.638, 0.006, 8.93], [8.214, 5.218, 11.284], [4.682, 3.713, 13.052], [3.407, 5.007, 6.621], [8.854, 4.558, 8.549], [2.172, 8.09, 13.744], [5.357, 8.448, 6.058], [9.212, 6.336, 10.69], [4.016, 9.436, 6.4], [4.772, 1.104, 12.905], [8.147, 7.855, 5.909], [7.968, 3.675, 6.29], [6.979, 1.038, 6.582], [7.304, 10.127, 7.403], [7.469, 3.463, 17.41], [5.37, 5.789, 9.998], [6.969, 2.374, 12.584], [4.506, 4.257, 7.537], [0.11, 7.644, 7.521], [5.345, 5.358, 8.45], [2.057, 2.091, 13.911], [3.329, 9.028, 7.849], [9.567, 7.525, 5.142], [6.842, 2.643, 6.918], [8.5, 3.658, 10.82], [8.981, 1.749, 13.75], [5.629, 9.709, 11.258], [5.341, 2.504, 12.249], [3.487, 8.189, 11.473], [7.118, 10.33, 13.227], [6.681, 5.36, 10.808], [3.604, 7.953, 13.074], [10.403, 7.914, 12.416], [6.513, 4.784, 14.776], [10.379, 3.596, 25.938], [5.258, 6.922, 21.764], [10.046, 10.331, 21.996], [10.377, 10.287, 24.413], [5.127, 9.169, 24.126], [1.527, 5.768, 20.134], [3.557, 9.492, 20.375], [5.126, 6.447, 23.927], [5.128, 3.917, 24.117], [6.875, 3.598, 25.936], [3.507, 5.24, 18.566], [8.627, 9.172, 24.12], [6.883, 4.257, 20.346], [6.877, 5.036, 24.407], [10.38, 6.403, 25.878], [10.375, 1.154, 25.89], [7.19, 7.702, 21.369], [1.626, 9.167, 24.121], [9.431, 2.779, 21.409], [4.37, 6.582, 13.483], [1.626, 7.695, 25.51], [3.53, 10.465, 22.136], [3.463, 4.155, 20.582], [8.628, 3.922, 24.124], [8.331, 5.209, 12.879], [3.203, 5.378, 22.191], [8.694, 5.274, 20.219], [5.104, 1.272, 21.928], [5.135, 1.196, 23.929], [8.627, 6.449, 23.924], [3.374, 8.843, 25.94], [6.994, 5.208, 22.251], [0.702, 9.006, 17.419], [2.642, 10.232, 15.949], [8.215, 3.736, 14.156], [1.627, 2.448, 25.515], [8.727, 6.499, 21.852], [5.126, 7.696, 25.513], [1.753, 8.34, 20.059], [9.288, 8.38, 18.987], [10.379, 5.034, 24.407], [3.378, 6.4, 25.882], [1.632, 6.444, 23.924], [10.375, 8.844, 25.937], [3.377, 10.281, 24.412], [10.486, 9.406, 20.225], [6.876, 6.404, 25.881], [6.877, 8.845, 25.939], [8.628, 1.202, 23.929], [10.492, 4.071, 20.506], [1.629, 3.915, 24.12], [7.377, 7.937, 17.528], [3.378, 3.594, 25.937], [3.378, 5.033, 24.407], [8.626, 7.699, 25.509], [5.129, 2.45, 25.511], [3.38, 1.152, 25.882], [8.501, 1.078, 21.761], [1.623, 1.195, 23.932], [3.44, 7.879, 21.877], [4.944, 0.51, 20.048], [6.877, 10.287, 24.414], [6.442, 1.374, 19.052], [6.799, 0.092, 22.382], [6.765, 2.344, 21.08], [8.628, 2.449, 25.516], [8.619, 9.595, 16.026], [7.956, 0.177, 19.943], [6.882, 1.154, 25.889], [2.983, 2.775, 17.812], [4.97, 2.6, 10.706], [1.668, 6.874, 21.868], [6.648, 9.564, 16.143], [7.912, 2.913, 18.874], [1.588, 3.864, 12.741], [9.446, 8.168, 16.963], [6.104, 8.024, 15.35], [5.588, 0.345, 15.381], [5.247, 5.482, 20.448], [4.341, 4.952, 14.491], [0.358, 1.321, 14.756], [10.504, 5.286, 22.253], [4.169, 2.95, 21.855], [2.258, 6.611, 18.474], [2.648, 10.466, 18.647], [5.13, 3.234, 19.3], [10.308, 3.987, 14.259], [0.609, 1.529, 16.765], [1.159, 2.033, 18.439], [4.495, 3.749, 17.416], [10.288, 7.772, 21.62], [6.28, 10.188, 17.925], [4.26, 3.13, 15.588], [0.04, 3.495, 18.539], [6.168, 2.439, 17.172], [3.674, 1.2, 14.949], [0.076, 7.73, 15.086], [1.137, 6.046, 17.218], [4.555, 5.478, 16.33], [0.43, 5.668, 15.262], [6.807, 6.275, 16.271], [9.028, 6.399, 16.396], [0.292, 0.742, 19.492], [1.791, 3.061, 20.306], [6.686, 4.849, 17.835], [3.1, 8.119, 17.668], [7.088, 8.747, 19.474], [2.427, 4.997, 14.457]]}, "run_times": ["melt and quench of 2 cells with the learned potential PET-MAD, 64 runs (180 atoms): 2,372 to 5,645 s each on 4 vCPUs (AMD EPYC, Intel Xeon).", "r²SCAN relaxation, 128 runs (180 atoms): 135 to 1,018 s each on 16 vCPUs (AMD EPYC, Intel Xeon).", "HSE06 single point, 4 runs (180 atoms): 771 to 895 s each on 16 vCPUs (AMD EPYC)."]}